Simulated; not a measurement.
{"material": "amorphous SiO₂/largely crystalline HfO₂ with an oxide layer of 50% Bi and 50% La", "family": "dipole layers between amorphous silica and largely crystalline hafnia", "design": {"dopant": "La", "codopant": "Bi", "share": 50}, "added_cations_1e14_per_cm2": {"Bi": 3.63, "La": 3.63}, "method": "Learned potentials made this structure. NEP89 quenched the two films, and PET-MAD relaxed them, and then, with every mass set to 25 u, melted the middle of the stack at 5000 K, held it at 3200 K for 4.5 ps, cooled it to 1400 K in 9 ps and then to 100 K, and relaxed it. r²SCAN at 500 eV (PAW, Γ point, dipole correction) then relaxed it for up to 12 steps, towards 0.12 eV/Å. Atoms tagged 0 stayed where the potentials put them, and those tagged 2 moved as one body. The undoped stacks' and crystalline oxides' values were calculated beforehand in the DFT code, with the same PAW files. A threshold shift is the vacuum step of a blank, which is the same stack with a layer of HfO₂, less this stack's.", "check_against_measurements": "This method missed its check: for six elements, differences between mean shifts were 0.32 V off, where 0.25 was allowed and predicting no change gives 0.44. That supports a large change's direction, and not its size. The other quantities are unchecked. No measured shift was compared for Bi.", "limits": "There is no silicon channel, gate metal or fixed charge, and the layer was put at the interface by hand. The potentials have no explicit long-range electrostatics. PET-MAD's energies favour large dipoles more than r²SCAN's do, so it probably exaggerates differences between layers. The slab's free faces can set its gap. The melt's height is fixed by an assumed volume for each oxide, which the added thickness mostly repeats.", "note": "This is one small glass. Its step scatters from glass to glass by 0.6 to 1.2 V, depending on the layer, so only the mean of many is a prediction. A state's shares are as the DFT code divides it among the atoms, and another division would give other shares.", "zero_of_the_shifts": "The blank only adds HfO₂ to HfO₂, which should shift nothing, yet its vacuum step lies 0.26 ± 0.05 V from that of the stack with no layer, for an unknown cause. So the zero of these shifts is unsure by about that much, and those from the blank were mostly more negative than the measured ones.", "threshold_shift_of_all_cells_V": {"mean": -0.727, "standard_error": 0.077, "cells": 128, "mean_from_the_stack_with_no_layer": -0.463}, "r2SCAN": {"vacuum_step_hafnia_less_silica_eV": -0.07, "slab_gap_eV": 3.629, "highest_filled_state_shares": {"O": 0.95, "Si": 0.0, "Hf": 0.05, "Bi": 0.0, "La": 0.0}, "lowest_empty_state_shares": {"O": 0.45, "Si": 0.01, "Hf": 0.05, "Bi": 0.44, "La": 0.05}, "threshold_shift_V": -1.479, "largest_force_left_eV_per_angstrom": 0.684, "dopants": {"Bi": {"effective_coordination_number": 3.26, "oxygen_bond_angstrom": 2.135, "share_of_its_oxygens_on_Si": 0.57, "share_of_its_oxygens_on_Hf": 0.5}, "La": {"effective_coordination_number": 4.94, "oxygen_bond_angstrom": 2.395, "share_of_its_oxygens_on_Si": 0.53, "share_of_its_oxygens_on_Hf": 0.53}}, "Si_O_Si_bridges": 39, "oxygens_on_one_Si": 18, "O_O_bonds": 0}, "structure_from_the_learned_potentials": {"cell_angstrom": [10.5, 10.5, 30.0], "elements": "O O Si O O O O O O O Si O O O Si Si O O Si Si O O Si Si O O Si O Si Si O Si Si Si Si Si O Si Si O Si O Si O O O O O Si O O O O O O Si O O O O O O O Si O O Si O O O O O Hf O O Hf O O O O O Hf Hf Hf O Hf O O O O Hf O O O Hf O O Hf Hf O O O O O O O Hf O O O Hf Hf Hf O O O O O O O O Hf O O O Hf Hf Hf O Hf O Hf O O Hf O O O O Hf Hf Hf O O Bi O O O O O La Bi O La La O O O Bi O La O O Bi", "tags": "01011101001011010000100101111100011100000000010100001111011111011111100021121221221111222221221111221121121221112112212122112112122221121122122111111111111111111111", "positions_angstrom": [[8.918, 8.432, 8.54], [0.68, 0.148, 11.072], [9.775, 1.052, 7.306], [7.808, 10.259, 10.37], [7.13, 7.84, 10.586], [3.539, 9.775, 9.987], [4.837, 8.443, 8.138], [9.887, 10.474, 15.334], [6.283, 1.078, 8.754], [0.777, 1.049, 6.719], [6.516, 7.94, 12.134], [5.702, 6.305, 5.71], [9.705, 8.427, 10.866], [4.71, 6.271, 10.068], [7.134, 6.383, 6.582], [2.578, 1.7, 14.039], [3.78, 4.45, 5.455], [2.109, 9.531, 5.594], [1.842, 8.138, 6.436], [5.511, 2.351, 8.108], [10.257, 5.129, 14.0], [2.535, 3.349, 7.408], [4.111, 5.93, 6.105], [4.869, 2.469, 12.216], [6.579, 3.515, 7.885], [1.614, 0.371, 13.959], [0.464, 1.409, 10.087], [4.908, 3.941, 11.507], [0.56, 9.702, 14.506], [8.359, 8.722, 10.023], [4.159, 5.885, 7.729], [8.142, 3.76, 7.608], [2.794, 3.078, 8.978], [4.06, 5.044, 16.971], [3.83, 5.14, 10.92], [8.856, 3.438, 10.612], [8.94, 2.442, 7.007], [2.239, 0.499, 6.292], [9.228, 8.556, 6.949], [8.087, 7.658, 6.18], [5.133, 6.892, 8.572], [8.111, 5.044, 6.582], [3.501, 2.99, 6.144], [4.367, 2.756, 9.177], [4.866, 2.257, 6.634], [8.708, 4.334, 11.945], [2.849, 6.98, 5.786], [7.716, 2.276, 10.761], [3.508, 9.333, 8.467], [3.264, 0.193, 7.573], [6.653, 6.576, 8.124], [2.259, 8.384, 8.004], [4.9, 8.046, 12.133], [3.164, 5.659, 12.289], [5.19, 7.927, 20.734], [0.374, 9.152, 11.668], [0.204, 7.961, 6.492], [2.707, 4.391, 9.96], [5.58, 1.189, 11.379], [7.16, 9.188, 12.916], [6.911, 6.528, 12.832], [10.284, 2.679, 10.815], [8.663, 4.085, 9.118], [6.814, 1.03, 10.273], [1.732, 8.332, 11.909], [5.701, 2.644, 13.611], [9.057, 4.151, 13.574], [1.878, 1.881, 9.516], [1.305, 8.405, 15.047], [9.102, 10.183, 6.697], [2.8, 1.732, 5.361], [9.939, 0.973, 8.926], [10.378, 8.06, 24.212], [5.18, 10.463, 20.908], [6.837, 2.36, 19.061], [6.878, 2.813, 24.214], [8.664, 5.241, 21.028], [1.631, 4.106, 24.586], [3.378, 1.337, 22.825], [3.572, 7.666, 18.824], [10.376, 9.312, 22.628], [3.378, 2.811, 24.212], [5.276, 6.514, 19.153], [10.356, 9.025, 20.49], [1.67, 10.446, 20.992], [8.589, 6.474, 19.405], [8.628, 1.667, 24.639], [3.378, 6.588, 22.827], [6.879, 6.587, 22.826], [8.626, 9.356, 24.586], [8.628, 5.475, 23.114], [8.556, 10.481, 20.979], [10.379, 6.59, 22.823], [1.627, 1.665, 24.637], [5.138, 1.277, 19.362], [10.101, 5.131, 18.862], [6.96, 7.7, 18.88], [1.603, 1.212, 19.372], [3.378, 8.062, 24.214], [5.127, 1.665, 24.638], [3.307, 10.288, 19.006], [3.701, 4.899, 18.613], [10.377, 1.339, 22.826], [8.696, 2.766, 20.738], [8.656, 1.279, 17.275], [5.128, 6.915, 24.638], [10.424, 3.901, 20.46], [6.877, 9.311, 22.63], [10.377, 4.062, 22.632], [3.381, 2.307, 19.075], [6.906, 9.054, 20.51], [8.686, 1.303, 19.36], [6.879, 8.06, 24.213], [8.602, 7.917, 20.87], [7.712, 4.46, 14.491], [5.124, 4.106, 24.587], [8.624, 4.107, 24.588], [5.175, 6.206, 17.016], [6.878, 1.338, 22.826], [5.054, 5.251, 20.884], [8.63, 6.915, 24.639], [5.128, 0.225, 23.113], [7.027, 10.35, 18.883], [5.113, 2.726, 20.834], [3.378, 4.061, 22.628], [3.372, 3.827, 20.487], [6.867, 3.823, 20.525], [1.626, 0.226, 23.111], [10.062, 7.785, 18.787], [5.128, 5.476, 23.114], [5.127, 9.356, 24.587], [8.626, 0.226, 23.113], [6.877, 4.06, 22.63], [1.687, 5.182, 20.787], [3.367, 8.909, 20.509], [1.626, 9.356, 24.584], [1.596, 2.687, 20.786], [6.937, 0.643, 15.289], [3.378, 9.31, 22.629], [10.378, 2.811, 24.214], [5.424, 1.955, 15.645], [1.627, 5.476, 23.114], [1.626, 6.915, 24.638], [1.838, 2.935, 14.672], [3.264, 10.053, 16.876], [3.813, 1.068, 14.936], [4.761, 3.715, 16.287], [1.739, 0.94, 17.155], [10.481, 2.492, 18.822], [1.586, 7.953, 20.528], [0.051, 2.26, 16.23], [3.527, 9.565, 12.018], [2.678, 5.51, 16.237], [8.25, 0.572, 13.368], [1.535, 6.497, 18.64], [9.358, 2.593, 13.967], [6.954, 5.176, 19.056], [3.337, 1.984, 12.574], [7.882, 9.939, 16.839], [10.174, 9.418, 13.125], [1.754, 6.065, 14.091], [10.355, 10.49, 19.131], [4.987, 0.842, 17.257], [5.898, 5.227, 14.019]]}, "structure_after_r2SCAN": {"cell_angstrom": [10.5, 10.5, 30.0], "elements": "O O Si O O O O O O O Si O O O Si Si O O Si Si O O Si Si O O Si O Si Si O Si Si Si Si Si O Si Si O Si O Si O O O O O Si O O O O O O Si O O O O O O O Si O O Si O O O O O Hf O O Hf O O O O O Hf Hf Hf O Hf O O O O Hf O O O Hf O O Hf Hf O O O O O O O Hf O O O Hf Hf Hf O O O O O O O O Hf O O O Hf Hf Hf O Hf O Hf O O Hf O O O O Hf Hf Hf O O Bi O O O O O La Bi O La La O O O Bi O La O O Bi", "tags": "01011101001011010000100101111100011100000000010100001111011111011111100021121221221111222221221111221121121221112112212122112112122221121122122111111111111111111111", "positions_angstrom": [[8.918, 8.432, 8.54], [0.696, 0.276, 11.127], [9.775, 1.052, 7.306], [7.899, 10.281, 10.22], [7.35, 7.89, 10.83], [3.539, 9.757, 9.988], [4.837, 8.443, 8.138], [10.203, 10.836, 15.288], [6.283, 1.078, 8.754], [0.777, 1.049, 6.719], [6.726, 8.3, 12.33], [5.702, 6.305, 5.71], [9.884, 8.538, 10.846], [4.706, 6.352, 10.06], [7.134, 6.383, 6.582], [2.782, 1.928, 13.9], [3.78, 4.45, 5.455], [2.109, 9.531, 5.594], [1.842, 8.138, 6.436], [5.511, 2.351, 8.108], [10.242, 5.449, 13.909], [2.535, 3.349, 7.408], [4.111, 5.93, 6.105], [5.008, 2.558, 12.047], [6.579, 3.515, 7.885], [1.894, 0.528, 13.875], [0.442, 1.474, 10.088], [4.967, 4.02, 11.344], [0.796, 9.933, 14.501], [8.481, 8.753, 10.059], [4.159, 5.885, 7.729], [8.142, 3.76, 7.608], [2.794, 3.078, 8.978], [4.349, 5.446, 16.681], [3.847, 5.171, 10.867], [8.834, 3.503, 10.632], [8.94, 2.442, 7.007], [2.239, 0.499, 6.292], [9.228, 8.556, 6.949], [8.087, 7.658, 6.18], [5.133, 6.892, 8.572], [8.111, 5.044, 6.582], [3.501, 2.99, 6.144], [4.367, 2.756, 9.177], [4.866, 2.257, 6.634], [8.654, 4.479, 11.903], [2.849, 6.98, 5.786], [7.76, 2.269, 10.792], [3.508, 9.333, 8.467], [3.264, 0.193, 7.573], [6.653, 6.576, 8.124], [2.259, 8.384, 8.004], [5.101, 8.12, 12.286], [3.158, 5.73, 12.197], [5.575, 8.479, 20.523], [0.502, 9.266, 11.716], [0.204, 7.961, 6.492], [2.71, 4.425, 9.908], [5.562, 1.211, 11.22], [7.12, 9.778, 12.738], [7.263, 7.272, 13.435], [10.267, 2.743, 10.832], [8.663, 4.085, 9.118], [6.868, 1.013, 10.251], [1.875, 8.478, 11.982], [5.958, 2.67, 13.346], [9.026, 4.456, 13.556], [1.854, 1.906, 9.494], [1.505, 8.632, 15.08], [9.102, 10.183, 6.697], [2.8, 1.732, 5.361], [9.939, 0.973, 8.926], [10.782, 8.656, 23.957], [5.573, 11.037, 20.67], [7.229, 2.958, 18.822], [7.281, 3.408, 23.959], [9.054, 5.84, 20.756], [2.034, 4.701, 24.331], [3.781, 1.933, 22.569], [4.024, 8.257, 18.517], [10.78, 9.907, 22.373], [3.781, 3.406, 23.957], [5.659, 7.106, 18.989], [10.749, 9.604, 20.241], [2.071, 11.012, 20.749], [8.979, 7.063, 19.133], [9.032, 2.262, 24.383], [3.781, 7.184, 22.571], [7.282, 7.183, 22.571], [9.03, 9.951, 24.331], [9.032, 6.07, 22.858], [8.95, 11.058, 20.737], [10.782, 7.185, 22.567], [2.03, 2.26, 24.381], [5.536, 1.852, 19.119], [10.491, 5.725, 18.601], [7.313, 8.29, 18.622], [2.001, 1.788, 19.14], [3.782, 8.657, 23.958], [5.531, 2.26, 24.383], [3.709, 10.886, 18.815], [4.232, 5.514, 18.334], [10.781, 1.934, 22.57], [9.09, 3.369, 20.499], [8.983, 1.794, 17.086], [5.532, 7.51, 24.383], [10.826, 4.497, 20.203], [7.28, 9.906, 22.374], [10.78, 4.658, 22.377], [3.771, 2.915, 18.817], [7.294, 9.636, 20.286], [9.065, 1.887, 19.147], [7.283, 8.656, 23.958], [8.994, 8.496, 20.602], [7.68, 4.713, 14.474], [5.527, 4.701, 24.332], [9.028, 4.703, 24.333], [5.497, 6.575, 16.283], [7.282, 1.934, 22.571], [5.458, 5.845, 20.645], [9.034, 7.51, 24.383], [5.531, 0.82, 22.858], [7.384, 10.942, 18.693], [5.509, 3.315, 20.584], [3.781, 4.657, 22.373], [3.764, 4.4, 20.242], [7.265, 4.415, 20.266], [2.03, 0.821, 22.856], [10.436, 8.387, 18.511], [5.531, 6.071, 22.859], [5.53, 9.951, 24.331], [9.03, 0.822, 22.858], [7.281, 4.656, 22.375], [2.105, 5.771, 20.471], [3.754, 9.49, 20.28], [2.029, 9.951, 24.329], [1.995, 3.271, 20.552], [7.278, 0.988, 15.175], [3.781, 9.905, 22.374], [10.781, 3.407, 23.959], [5.792, 2.373, 15.364], [2.03, 6.071, 22.859], [2.03, 7.51, 24.383], [1.987, 3.201, 14.389], [3.636, 10.556, 16.693], [4.063, 1.462, 14.83], [4.99, 4.077, 16.041], [2.101, 1.442, 16.981], [10.864, 3.073, 18.596], [1.99, 8.536, 20.223], [0.349, 2.746, 16.092], [3.723, 9.673, 12.024], [2.876, 5.823, 16.093], [8.548, 0.907, 13.26], [1.909, 7.098, 18.323], [9.443, 2.938, 13.964], [7.322, 5.775, 18.776], [3.473, 2.092, 12.412], [8.292, 10.384, 16.717], [10.329, 9.551, 13.181], [1.82, 6.298, 13.944], [10.745, 11.077, 18.909], [5.357, 1.326, 17.042], [5.986, 5.865, 14.195]]}, "run_times": ["melt and quench of 2 cells with the learned potential PET-MAD, 64 runs (164 atoms): 2,328 to 7,603 s each on 4 vCPUs (AMD EPYC, Intel Xeon).", "r²SCAN relaxation, 128 runs (164 atoms): 131 to 1,027 s each on 16 vCPUs (AMD EPYC, Intel Xeon).", "HSE06 single point, 4 runs (164 atoms): 417 to 1,067 s each on 16 vCPUs (AMD EPYC, Intel Xeon)."]}